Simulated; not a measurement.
{"formula": "BiGeF7", "space_group": "P2_1", "property": "spin–orbit splittings at the band edges", "method": {"name": "r²SCAN with spin–orbit coupling", "program": "dft", "known_error": "In our tests on 11 semiconductors with no atom heavier than tellurium, r²SCAN's split-off energies were typically 5% under the measured ones (in Carrier and Wei, arXiv:cond-mat/0403409), while its gaps are usually too narrow, and its spin splittings have had only one test against measurement (Sakano et al., arXiv:1205.3005)."}, "notes": ["The bands, and so the gap, were made self-consistent with spin–orbit coupling, with no atom moved.", "Coordinates of k are in the reciprocal axes of the conventional cell.", "The remaining notes are on the crystal's structure and ground state.", "Without spin–orbit coupling, the gap in r²SCAN of a compound of Pb, Bi or Po can be far wider than the real one, as it is in PbTe and Bi₂Te₃.", "With spin–orbit coupling a gap in r²SCAN is usually too narrow, so it needn't be nearer the real one than the gap without."], "values": {"r²SCAN_gap_without_the_coupling_eV": 5.35, "r²SCAN_gap_with_the_coupling_eV": 4.51, "valence_top_at": "Γ", "conduction_bottom_at": "near k = (0.42, 0, −0.25)", "valence_spin_splitting_meV": 0, "valence_spin_splitting_coefficient_α_eV_Å": 0.07, "conduction_spin_splitting_meV": 320}, "structure": {"cell": {"a": 5.972, "b": 5.356, "c": 8.046, "beta": 100.42}, "sites": [["Bi", "2a", 0.1673, 0, 0.1833], ["Ge", "2a", 0.3004, 0.0203, 0.7191], ["F", "2a", 0.0474, 0.8403, 0.7177], ["F", "2a", 0.0884, 0.6513, 0.0335], ["F", "2a", 0.1323, 0.3064, 0.7168], ["F", "2a", 0.2492, 0.0163, 0.4943], ["F", "2a", 0.357, 0.039, 0.9489], ["F", "2a", 0.4523, 0.7126, 0.2842], ["F", "2a", 0.4762, 0.7482, 0.732]], "relaxed_in": "r²SCAN", "starting_structure": "a guess, made by putting other elements into another crystal's structure, and relaxing or resizing it with learned potentials"}, "ground_state": {"method": "r²SCAN", "program": "dft", "energy_above_hull_meV_per_atom": 0, "magnetic_order": "none"}, "notes_on_the_results": {"notes": ["Without the coupling, neither edge is a threefold level that lies clear of the other bands, so no split-off energy is given.", "Spins at the valence edge: the band's two branches lie within 1 meV of each other. Near Γ they part by 2αk, with a linear coefficient α of 0.07 eV Å roughly along [1 0 2] and under 0.05 across it. The spins mix Rashba's pattern with a radial one. Their component along any one axis makes up at most 75% of their squared length, with each direction of k weighted by its splitting squared. Rashba's pattern makes up 70% of the spins' squared length, with the same weights.", "Spins at the conduction edge: the band's two branches lie 320 meV apart, with their spins roughly along [1 0 −1]. The edge is a valley away from the k-points at which time reversal makes them meet, so it has no linear coefficient. Of such points the band comes nearest to the edge at the zone-boundary point k = (0.5, 0, −0.5), 131 meV higher, near which its branches part by 2αk, with α of 1.08 eV Å roughly along [2 0 −3], 0.18 roughly along [2 0 1], and next to nothing at right angles to both."]}, "run_times": {"this_property": ["r²SCAN+SOC single point with band energies (18 atoms, 36 k-points, with a search for the band edges over many further k-points): 68 s on 16 vCPUs (AMD EPYC)."]}}